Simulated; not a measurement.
{"formula": "Rb2TeI6", "space_group": "P4/mnc", "property": "surface energy and band edges", "of": {"face": "(1 0 0)", "termination": "I, with I at 0.83 Å and Rb2TeI2 at 2.46 Å beneath it as cut"}, "method": {"name": "r²SCAN+rVV10 on a slab, with HSE06 for the band edges that are marked so", "program": "dft", "known_error": "In our tests on ten faces, ionisation energies were on average 0.4 eV off in HSE06 and 0.8 in r²SCAN, and up to 1.1 and 1.7 too low (MgO), and seven faces' affinities 0.3 and 0.4 eV off on average, and up to 0.9 and 1.2; the surface energy is untested."}, "notes": ["The cut isn't flat, but goes round some atoms.", "The cut breaks 8.3 Rb–I (3.77 to 3.97 Å) bonds per nm², for the two new faces together.", "The slab is bare and stoichiometric. A learned potential (PET-OMat) chose its cut and starting positions, from which r²SCAN+rVV10 relaxed it, with its middle held. A reconstruction may have been missed.", "The remaining notes are on the crystal's structure and ground state.", "The gap of a halide in r²SCAN+rVV10 is typically 25 to 35% too narrow, by our tests.", "With spin–orbit coupling a gap in r²SCAN+rVV10 is usually too narrow, so it needn't be nearer the real one than the gap without."], "caution": "The crystal's structure or ground state is in some doubt; see the notes after the results.", "values": {"surface_energy_J_per_m2": 0.17, "ionisation_energy_eV": 6.17, "electron_affinity_eV": 4.54, "ionisation_energy_hse06_eV": 6.38, "electron_affinity_hse06_eV": 4.41, "gap_at_face_eV": 1.63, "tensile_surface_stress_averaged_over_directions_N_per_m": 0.1, "outer_atoms_move_out_from_slab_middle_A": {"I": -0.03}}, "structure": {"cell": {"a": 7.939, "c": 12.162}, "sites": [["Rb", "4d", 0, 0.5, 0.25], ["Te", "2a", 0, 0, 0], ["I", "4e", 0, 0, 0.2432], ["I", "8h", 0.2051, 0.3095, 0]], "relaxed_in": "r²SCAN+rVV10", "starting_structure": "a calculated one from the Materials Project", "slab": {"atoms": 54, "thickness_A": 23.8, "surface_cell": {"a": 7.94, "b": 12.16, "gamma": 90.0}}}, "ground_state": {"method": "r²SCAN+rVV10", "program": "dft", "energy_above_hull_meV_per_atom": 0, "magnetic_order": "none"}, "notes_on_the_results": {"notes": ["The values leave out spin–orbit coupling, which takes the crystal's gap from 1.63 to 1.44 eV, and can move both band edges.", "The remaining notes are on the crystal's structure and ground state.", "The ground state's band edges weren't searched for again with spin–orbit coupling, so its gap with that may be too wide."]}, "run_times": {"this_property": ["The learned potential PET-OMat, first guess at the structure, which DFT may not use (18 atoms): 14 s on 4 vCPUs (Intel Xeon).", "The learned potential PET-OMat, screening and relaxations of candidate slabs, 3 runs (at most 128 atoms): from 71 s (1 face) to 9.3 min (12 faces) on 16 vCPUs, summing to 13 min.", "r²SCAN+rVV10 relaxation in a fixed cell, 6 runs (cell with vacuum): from 33 s (36 atoms, 6 k-points, 5 steps) to 97 s (90 atoms, 2 k-points, 8 steps) on 16 vCPUs (AMD EPYC), summing to 6.2 min.", "r²SCAN+rVV10 single point, 7 runs (cell with vacuum): from 22 s (54 atoms, 2 k-points) to 81 s (90 atoms, 4 k-points) on 16 vCPUs (AMD EPYC), summing to 5.0 min.", "r²SCAN+rVV10 single point, 5 runs: from 20 s (18 atoms, 24 k-points) to 32 s (36 atoms, 2 k-points, cell with vacuum) on 4 vCPUs (AMD EPYC), summing to 2.1 min.", "r²SCAN+rVV10 single point with band energies, 3 runs (cell with vacuum): from 98 s (54 atoms, 6 k-points, bands at 14 k-points) to 5.1 min (90 atoms, 4 k-points, bands at 12 k-points) on 16 vCPUs (AMD EPYC), summing to 9.7 min.", "r²SCAN+rVV10 single point with band energies, 2 runs (18 atoms, bands at 1 k-point): 10 s (8 k-points) and 11 s (18 k-points) on 4 vCPUs (AMD EPYC).", "HSE06 single point with band energies (18 atoms, 18 k-points, bands at 3 k-points): 21 s on 32 vCPUs (AMD EPYC).", "HSE06 single point, 3 runs (2 k-points, cell with vacuum): from 61 s (36 atoms) to 4.0 min (54 atoms) on 16 vCPUs, summing to 6.3 min.", "Together these used 11 vCPU-hours.", "These runs were for 3 cuts of its faces together."]}}